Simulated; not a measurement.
{"formula": "Ba2HgS3", "space_group": "Pnma", "property": "Bader charges", "method": {"name": "r²SCAN+rVV10, with Bader's analysis of the density", "program": "our DFT code", "known_error": "In our tests on over 100 crystals, our DFT code's and VASP's mean charges of an element differed by 0.01 e in the median, and by about 0.3 e at most, in perchlorates, where our DFT code's match a calculation with all the electrons."}, "notes": ["Sites are numbered by element in the order of the structure's list, and are given only where an element's atoms differ by 0.05 e or more.", "A Bader charge is not an oxidation state: in a salt it's usually smaller, and in an alloy it also counts how the atoms share the space.", "Our own script averages the atoms' charges, and gives any maximum of the density on a bond between two like atoms of a non-metal or metalloid to those atoms.", "The values leave out spin–orbit coupling.", "The remaining notes are on the crystal's structure and ground state.", "The gap in r²SCAN+rVV10 is typically 20 to 30% too narrow, by our tests."], "structure": {"cell": {"a": 8.92, "b": 4.35, "c": 17.266}, "sites": [["Ba", "4c", 0.076, 0.25, 0.2149], ["Ba", "4c", 0.2411, 0.25, 0.9602], ["Hg", "4c", 0.1242, 0.25, 0.6329], ["S", "4c", 0.015, 0.25, 0.404], ["S", "4c", 0.189, 0.25, 0.7778], ["S", "4c", 0.3845, 0.25, 0.5717]], "relaxed_in": "r²SCAN+rVV10", "starting_structure": "a calculated one from the Materials Project"}, "values": {"mean_charges_e": {"Ba": 1.48, "Hg": 0.42, "S": -1.13}, "charges_of_unlike_sites_e": {"S1": -1.0, "S2": -1.2, "S3": -1.19}, "mean_basin_volumes_Å3": {"Ba": 26.7, "Hg": 22.9, "S": 30.4}}, "ground_state": {"method": "r²SCAN+rVV10", "program": "our DFT code", "energy_above_hull_meV_per_atom": 0, "magnetic_order": "none"}, "run_times": {"this_property": ["Our DFT code, r²SCAN+rVV10 single point with Bader charges (24 atoms, 72 k-points): 20 s on 16 vCPUs (AMD EPYC)."]}}